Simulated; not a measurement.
{"formula": "NaPbAlF6", "space_group": "P-31c", "property": "refractive index and optical absorption", "method": {"name": "r²SCAN by independent particles, moved to HSE06's gap, without excitons, local fields, phonons or spin–orbit coupling", "program": "dft", "known_error": "In our tests on 54 crystals with direct gaps over 1.2 eV, it missed the refractive index measured below the gap by 3% on average, while Abbe numbers were about a quarter too high, and absorption near the edge was often only half the measured."}, "notes": ["If p, d or f levels of Pb form a band edge, spin–orbit coupling mixes them, which can shrink the spread between polarisations.", "The onsets share the error of HSE06's gap. In our tests on ten halides of Tl or Pb, HSE06 without spin–orbit coupling missed the measured gap by 0.3 eV on average, either way.", "In our tests on five halides of Tl or Pb, HSE06's gap with the coupling was 0.4 to 1.0 eV narrower than the measured one.", "The remaining notes are on the crystal's structure and ground state.", "Without spin–orbit coupling, the gap in r²SCAN of a halide of Tl or Pb is typically about 10% too narrow.", "With spin–orbit coupling a gap in r²SCAN is usually too narrow, so it needn't be nearer the real one than the gap without."], "caution": "Some of these results are doubtful; see the notes after them.", "values": {"refractive_index_at_long_wavelengths": 1.52, "electronic_permittivity": 2.3, "refractive_index_at_589_nm": 1.53, "birefringence_at_long_wavelengths": 0.001, "birefringence_at_589_nm": 0.0, "abbe_number": 52, "onset_of_direct_absorption_at_1_per_μm_eV": 6.73, "onset_above_band_gap_eV": 0.04, "onset_of_direct_absorption_at_10_per_μm_eV": 7.22, "direct_absorption_at_589_nm_per_μm": 0, "efficiency_of_an_ideal_solar_cell_0.5_μm_thick_by_direct_absorption_percent": 0.0}, "structure": {"cell": {"a": 5.466, "c": 9.888}, "sites": [["Na", "2c", "1/3", "2/3", 0.25], ["Pb", "2b", 0, 0, 0], ["Al", "2d", "2/3", "1/3", 0.25], ["F", "12i", 0.0585, 0.3959, 0.6453]], "relaxed_in": "r²SCAN", "starting_structure": "a calculated one from the Alexandria database"}, "ground_state": {"method": "r²SCAN", "program": "dft", "energy_above_hull_meV_per_atom": 20, "magnetic_order": "none"}, "notes_on_the_results": {"notes": ["Every transition is moved up by 0.98 eV, which makes the least direct gap 6.70 eV, as in HSE06. That is also its band gap, to within 0.02 eV.", "The transition across r²SCAN's least direct gap, at Γ, is allowed: its Kane energy 2|p|²/m is 2.19 eV, as a mean over polarisations (0.00 across c and 6.6 along c).", "Some polarisation reaches 1 per μm at 6.70 eV, and at 7.18 eV all of them do, a spread of 0.48 eV. By axis, it is first reached at 7.18 eV across c and 6.70 eV along c.", "Up to 14 eV, the mean ε₂, smoothed by 0.1 eV, has peaks of 3.3 at 8.3 eV and 2.1 at 9.4 eV.", "Spin–orbit coupling, which is left out, narrows the least direct gap by 0.59 eV, and may move the onsets by as much."]}, "run_times": {"this_property": ["HSE06 single point with band energies (18 atoms, 32 k-points, bands at 1 k-point): 30 s on 16 vCPUs (Intel Xeon).", "r²SCAN single point with independent-particle optics (18 atoms, 75 k-points, 127 bands, k·p interpolation between the k-points): 59 s on 4 vCPUs (Intel Xeon).", "r²SCAN single point with independent-particle optics (18 atoms, 75 k-points, 1 k-point for the optics, 38 empty bands): 16 s on 4 vCPUs (Intel Xeon).", "Together these used 13 vCPU-minutes."]}}